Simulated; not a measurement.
{"material": "amorphous SiO₂/largely crystalline HfO₂ with an oxide layer of 50% Ge and 50% La, at 3.6×10¹⁴ cations/cm²", "family": "thinner and thicker dipole layers between amorphous silica and largely crystalline hafnia", "design": {"dopant": "La", "codopant": "Ge", "share": 50, "cations": 4}, "added_cations_1e14_per_cm2": {"Ge": 1.81, "La": 1.81}, "method": "Learned potentials made this structure. NEP89 quenched the two films, and PET-MAD relaxed them, and then, with every mass set to 25 u, melted the middle of the stack at 5000 K, held it at 3200 K for 4.5 ps, cooled it to 1400 K in 9 ps and then to 100 K, and relaxed it. r²SCAN at 500 eV (PAW, Γ point, dipole correction) then relaxed it for up to 12 steps, towards 0.12 eV/Å. Atoms tagged 0 stayed where the potentials put them, and those tagged 2 moved as one body. The undoped stacks' and crystalline oxides' values were calculated beforehand in the DFT code, with the same PAW files. A threshold shift is the vacuum step of a blank, which is the same stack with a layer of HfO₂, less this stack's. The blank's layer has as many cations as this one. What HSE06 adds to the blank is taken from a blank with eight. No cell was tested for whether bonds still join the silica to the hafnia.", "check_against_measurements": "At this dose the method failed its check. With La, Al and Y, mean shifts from the blank were 0.165 V off, where predicting no shift gives 0.166, though the three came out in the measured order. From the stack with no layer, which wasn't the check's zero, they were 0.05 V off. The measured values were interpolated or scaled from other doses, and the other elements and quantities are unchecked at this one. No measured shift was compared for Ge. Measured with La alone, in other stacks: −55 mV for each 10¹⁴/cm² (Suarez-Segovia et al., IEEE Electron Device Letters), and −0.35 V from a cap of unknown dose (Sato et al., VLSI Symposium 2008).", "limits": "There is no silicon channel, gate metal or fixed charge, and the layer was put at the interface by hand. The potentials have no explicit long-range electrostatics. PET-MAD's energies favour large dipoles more than r²SCAN's do, so it probably exaggerates differences between layers. The slab's free faces can set its gap. The melt's height is fixed by an assumed volume for each oxide, which the added thickness mostly repeats.", "note": "This is one small glass. Its step scatters from glass to glass by 0.6 to 1.2 V, depending on the layer, so only the mean of many is a prediction. A state's shares are as the DFT code divides it among the atoms, and another division would give other shares.", "zero_of_the_shifts": "The blank only adds HfO₂ to HfO₂, which should shift nothing, yet its vacuum step lies 0.21 ± 0.05 V from that of the stack with no layer, for an unknown cause. So the zero of these shifts is unsure by about that much, and those from the blank were mostly more negative than the measured ones.", "threshold_shift_of_all_cells_V": {"mean": -0.225, "standard_error": 0.069, "cells": 127, "mean_from_the_stack_with_no_layer": -0.007}, "r2SCAN": {"vacuum_step_hafnia_less_silica_eV": -1.836, "slab_gap_eV": 4.131, "highest_filled_state_shares": {"Si": 0.01, "O": 0.95, "Hf": 0.02, "La": 0.01, "Ge": 0.0}, "lowest_empty_state_shares": {"Si": 0.0, "O": 0.4, "Hf": 0.6, "La": 0.0, "Ge": 0.0}, "threshold_shift_V": -0.328, "largest_force_left_eV_per_angstrom": 0.091, "dopants": {"Ge": {"effective_coordination_number": 3.66, "oxygen_bond_angstrom": 1.745, "share_of_its_oxygens_on_Si": 0.43, "share_of_its_oxygens_on_Hf": 0.29}, "La": {"effective_coordination_number": 4.41, "oxygen_bond_angstrom": 2.35, "share_of_its_oxygens_on_Si": 0.4, "share_of_its_oxygens_on_Hf": 0.7}}, "Si_O_Si_bridges": 43, "oxygens_on_one_Si": 10, "O_O_bonds": 0}, "structure_from_the_learned_potentials": {"cell_angstrom": [10.5, 10.5, 28.0], "elements": "Si Si O O Si O Si O O O O O Si O O O Si O O O O Si O O Si O O O O O Si O O O O O O Si O O Si O O O Si O O O O O O Si O Si O O O Si O Si Si O Si Si Si Si Si O Si O Si O O O O Hf O Hf O O Hf O O Hf Hf Hf O Hf Hf O Hf O O O O O O O O Hf Hf O O O Hf Hf O Hf O O O O O Hf O O Hf Hf O O O Hf O O O O O Hf O O O Hf Hf O O O O Hf Hf Hf O O O O O O O O O O O La Ge Ge La", "tags": "11101100101010010100111100111001100011101110011100100000011110100000011022212222111112112111122221212221221222112112221111211121112221221121212111111111111", "positions_angstrom": [[8.374, 4.91, 15.706], [0.19, 5.294, 11.073], [9.206, 7.777, 10.055], [8.092, 8.083, 7.784], [0.245, 2.898, 9.112], [8.516, 5.476, 14.213], [3.524, 4.917, 7.81], [3.116, 3.634, 6.865], [1.168, 10.116, 9.604], [4.098, 6.416, 5.318], [4.166, 3.254, 11.481], [0.769, 2.7, 5.889], [0.362, 0.383, 10.823], [2.774, 8.664, 6.288], [2.64, 6.227, 7.451], [7.608, 1.392, 9.786], [5.498, 5.743, 5.95], [0.506, 4.321, 9.802], [1.29, 6.825, 5.362], [4.812, 10.078, 5.882], [3.087, 8.481, 10.384], [4.53, 4.71, 10.618], [1.176, 6.577, 10.61], [3.249, 0.721, 10.579], [6.309, 0.128, 6.076], [5.06, 5.32, 7.457], [6.86, 5.104, 16.287], [3.855, 6.042, 11.22], [3.61, 4.432, 9.324], [6.863, 2.955, 7.519], [2.055, 2.389, 6.845], [5.194, 2.012, 9.373], [2.386, 7.529, 12.781], [10.346, 6.828, 7.703], [1.585, 2.335, 8.403], [8.13, 5.674, 8.797], [9.39, 10.258, 10.959], [7.924, 0.403, 11.055], [7.814, 1.197, 12.5], [6.619, 6.899, 5.894], [8.702, 7.154, 14.135], [10.462, 1.886, 10.32], [6.969, 6.9, 10.918], [3.594, 10.123, 8.317], [2.75, 7.057, 6.057], [2.052, 3.605, 18.142], [6.169, 4.61, 10.457], [7.146, 9.458, 11.05], [6.418, 1.572, 5.317], [9.166, 7.465, 5.462], [8.997, 5.203, 11.138], [3.431, 10.082, 6.711], [10.021, 4.987, 5.952], [7.791, 7.989, 6.177], [2.642, 0.963, 6.347], [6.151, 4.342, 5.343], [6.517, 0.387, 7.661], [2.586, 7.155, 11.222], [8.661, 7.831, 12.659], [2.77, 9.925, 9.7], [4.489, 1.699, 10.792], [9.66, 3.036, 7.872], [7.573, 5.508, 10.35], [9.029, 7.041, 8.623], [10.364, 6.546, 6.092], [6.956, 3.012, 5.886], [6.589, 1.735, 8.547], [8.534, 3.008, 5.49], [9.867, 3.431, 6.297], [5.322, 0.934, 11.928], [8.043, 8.092, 11.193], [7.341, 9.453, 5.624], [6.017, 7.382, 22.677], [8.409, 9.131, 20.67], [3.209, 0.381, 22.624], [5.695, 3.772, 17.387], [5.688, 2.132, 20.866], [9.826, 0.378, 21.155], [6.016, 0.382, 22.677], [3.16, 9.133, 20.668], [0.498, 7.372, 16.594], [9.562, 8.964, 16.984], [10.371, 2.015, 17.422], [3.21, 2.058, 18.58], [0.346, 4.056, 17.109], [7.16, 9.131, 22.254], [1.45, 8.722, 17.814], [8.567, 2.307, 18.393], [4.575, 7.382, 21.15], [4.406, 5.358, 17.018], [3.232, 9.25, 18.468], [8.905, 3.484, 16.217], [6.761, 9.602, 17.424], [5.688, 5.631, 20.865], [3.159, 2.133, 20.668], [0.767, 0.378, 22.68], [3.159, 5.635, 20.668], [4.426, 3.833, 19.066], [8.457, 3.883, 22.629], [8.273, 5.716, 18.631], [1.912, 5.629, 22.255], [6.016, 3.883, 22.679], [0.437, 9.13, 20.867], [3.495, 4.777, 13.896], [7.162, 5.631, 22.256], [1.912, 2.129, 22.255], [0.986, 4.656, 15.404], [7.161, 2.131, 22.256], [0.767, 3.88, 22.683], [3.208, 3.881, 22.623], [7.015, 7.202, 18.348], [3.985, 7.384, 18.901], [8.409, 2.133, 20.671], [1.788, 5.877, 14.057], [1.044, 10.468, 15.517], [3.209, 7.382, 22.626], [9.824, 7.379, 21.156], [4.576, 3.883, 21.151], [4.503, 0.392, 18.995], [9.673, 4.011, 18.984], [7.147, 3.998, 18.745], [3.09, 5.507, 18.488], [0.437, 5.63, 20.868], [4.152, 9.476, 16.678], [2.161, 7.27, 15.516], [9.521, 7.324, 19.09], [0.436, 2.13, 20.87], [5.577, 0.468, 16.666], [1.253, 5.925, 17.847], [1.963, 0.531, 18.495], [0.768, 7.379, 22.68], [1.913, 9.128, 22.254], [9.825, 3.879, 21.156], [10.244, 7.326, 14.65], [8.458, 7.382, 22.63], [8.458, 0.38, 22.628], [6.9, 1.924, 17.317], [8.28, 8.93, 18.512], [4.576, 0.383, 21.152], [0.378, 0.04, 17.289], [5.687, 9.132, 20.864], [9.196, 0.334, 18.92], [8.409, 5.634, 20.67], [3.208, 1.718, 13.789], [5.994, 0.367, 14.717], [1.102, 0.201, 12.209], [5.755, 3.003, 13.802], [7.486, 7.688, 15.051], [9.336, 5.823, 16.803], [0.741, 5.007, 12.543], [4.376, 2.208, 16.913], [2.356, 9.976, 13.844], [6.29, 1.375, 13.341], [3.986, 3.188, 13.535], [5.709, 7.414, 16.387]]}, "structure_after_r2SCAN": {"cell_angstrom": [10.5, 10.5, 28.0], "elements": "Si Si O O Si O Si O O O O O Si O O O Si O O O O Si O O Si O O O O O Si O O O O O O Si O O Si O O O Si O O O O O O Si O Si O O O Si O Si Si O Si Si Si Si Si O Si O Si O O O O Hf O Hf O O Hf O O Hf Hf Hf O Hf Hf O Hf O O O O O O O O Hf Hf O O O Hf Hf O Hf O O O O O Hf O O Hf Hf O O O Hf O O O O O Hf O O O Hf Hf O O O O Hf Hf Hf O O O O O O O O O O O La Ge Ge La", "tags": "11101100101010010100111100111001100011101110011100100000011110100000011022212222111112112111122221212221221222112112221111211121112221221121212111111111111", "positions_angstrom": [[8.542, 4.993, 15.653], [0.226, 5.325, 11.044], [9.227, 7.789, 10.038], [8.092, 8.083, 7.784], [0.251, 2.918, 9.105], [8.649, 5.565, 14.162], [3.524, 4.917, 7.81], [3.116, 3.634, 6.865], [1.19, 10.164, 9.589], [4.098, 6.416, 5.318], [4.192, 3.286, 11.472], [0.769, 2.7, 5.889], [0.367, 0.414, 10.798], [2.774, 8.664, 6.288], [2.64, 6.227, 7.451], [7.614, 1.414, 9.777], [5.498, 5.743, 5.95], [0.526, 4.349, 9.774], [1.29, 6.825, 5.362], [4.812, 10.078, 5.882], [3.111, 8.518, 10.354], [4.55, 4.734, 10.593], [1.205, 6.61, 10.563], [3.285, 0.739, 10.602], [6.309, 0.128, 6.076], [5.06, 5.32, 7.457], [7.046, 5.206, 16.27], [3.893, 6.091, 11.156], [3.614, 4.422, 9.32], [6.863, 2.955, 7.519], [2.055, 2.389, 6.845], [5.195, 2.031, 9.357], [2.439, 7.573, 12.718], [10.346, 6.828, 7.703], [1.585, 2.335, 8.403], [8.13, 5.674, 8.797], [9.404, 10.263, 10.886], [7.948, 0.422, 11.032], [7.902, 1.236, 12.466], [6.619, 6.899, 5.894], [8.831, 7.24, 14.099], [10.466, 1.925, 10.328], [7.016, 6.916, 10.949], [3.594, 10.123, 8.317], [2.75, 7.057, 6.057], [2.231, 3.696, 18.067], [6.189, 4.635, 10.454], [7.162, 9.479, 11.059], [6.418, 1.572, 5.317], [9.166, 7.465, 5.462], [9.034, 5.22, 11.13], [3.431, 10.082, 6.711], [10.021, 4.987, 5.952], [7.791, 7.989, 6.177], [2.642, 0.963, 6.347], [6.151, 4.342, 5.343], [6.517, 0.387, 7.661], [2.616, 7.186, 11.162], [8.762, 7.901, 12.623], [2.785, 9.964, 9.701], [4.52, 1.732, 10.789], [9.66, 3.036, 7.872], [7.599, 5.521, 10.359], [9.029, 7.041, 8.623], [10.364, 6.546, 6.092], [6.956, 3.012, 5.886], [6.589, 1.735, 8.547], [8.534, 3.008, 5.49], [9.867, 3.431, 6.297], [5.403, 0.994, 11.904], [8.083, 8.126, 11.182], [7.341, 9.453, 5.624], [6.201, 7.468, 22.588], [8.593, 9.217, 20.58], [3.393, 0.467, 22.535], [5.872, 3.845, 17.317], [5.872, 2.218, 20.777], [10.01, 0.464, 21.066], [6.2, 0.468, 22.588], [3.344, 9.219, 20.578], [0.654, 7.464, 16.545], [9.725, 9.058, 16.908], [10.55, 2.108, 17.377], [3.377, 2.151, 18.492], [0.516, 4.139, 17.059], [7.345, 9.217, 22.165], [1.612, 8.812, 17.751], [8.734, 2.398, 18.314], [4.759, 7.468, 21.061], [4.569, 5.428, 16.93], [3.393, 9.334, 18.388], [9.052, 3.567, 16.189], [6.931, 9.682, 17.362], [5.872, 5.717, 20.776], [3.343, 2.219, 20.579], [0.951, 0.464, 22.591], [3.343, 5.721, 20.579], [4.606, 3.915, 18.981], [8.641, 3.968, 22.54], [8.43, 5.796, 18.551], [2.097, 5.715, 22.166], [6.2, 3.969, 22.59], [0.622, 9.216, 20.778], [3.576, 4.832, 13.815], [7.346, 5.717, 22.166], [2.096, 2.215, 22.166], [1.115, 4.723, 15.341], [7.346, 2.216, 22.166], [0.951, 3.966, 22.594], [3.392, 3.967, 22.534], [7.186, 7.292, 18.304], [4.166, 7.468, 18.799], [8.593, 2.219, 20.582], [1.876, 5.949, 13.993], [1.213, 10.585, 15.489], [3.393, 7.468, 22.537], [10.009, 7.465, 21.066], [4.76, 3.968, 21.062], [4.69, 0.481, 18.893], [9.842, 4.108, 18.91], [7.31, 4.074, 18.695], [3.266, 5.59, 18.402], [0.621, 5.715, 20.779], [4.319, 9.529, 16.605], [2.295, 7.356, 15.437], [9.703, 7.398, 18.995], [0.62, 2.216, 20.781], [5.729, 0.546, 16.642], [1.431, 6.011, 17.779], [2.146, 0.618, 18.423], [0.953, 7.465, 22.591], [2.098, 9.214, 22.165], [10.009, 3.965, 21.067], [10.378, 7.402, 14.6], [8.642, 7.468, 22.54], [8.642, 0.466, 22.538], [7.059, 2.005, 17.264], [8.452, 9.01, 18.429], [4.76, 0.469, 21.063], [0.536, 0.131, 17.243], [5.871, 9.218, 20.775], [9.368, 0.417, 18.846], [8.593, 5.72, 20.581], [3.335, 1.759, 13.781], [6.134, 0.469, 14.697], [1.103, 0.231, 12.185], [5.855, 3.092, 13.736], [7.629, 7.779, 15.023], [9.509, 5.908, 16.734], [0.805, 5.061, 12.507], [4.538, 2.297, 16.829], [2.426, 10.023, 13.77], [6.385, 1.453, 13.302], [4.079, 3.238, 13.497], [5.842, 7.501, 16.355]]}, "run_times": ["melt and quench of 2 cells with the learned potential PET-MAD, 64 runs (155 atoms): 2,180 to 5,433 s each on 4 vCPUs (AMD EPYC, Intel Xeon).", "r²SCAN relaxation, 128 runs (155 atoms): 104 to 811 s each on 16 vCPUs (AMD EPYC, Intel Xeon).", "HSE06 single point, 4 runs (155 atoms): 494 to 588 s each on 16 vCPUs (AMD EPYC)."]}